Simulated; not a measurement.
{"formula": "BaAgInF6", "space_group": "P312", "property": "relaxed structure and formation energy", "method": {"name": "r²SCAN", "program": "dft", "known_error": "On oxides and halides in our tests, it missed measured formation enthalpies by 0.07 eV per atom and volumes by 1% on average. Its competing phases and elements may have used any of our builds. Put on one zero, their energies agreed within 0.13 meV per atom in nine of ten, but about one magnetic run in fifty ended in another state."}, "notes": ["A learned potential took the relaxation's first steps, and DFT finished it. No distortion of lower symmetry was looked for, except any that an order of spins or orbitals brings, so the crystal may be unstable against one.", "The hull is built from a list of measured and predicted phases of these elements, in the same method. Most of those were relaxed by a learned potential and then loosely by DFT, which in a few left the potential's cell as it was.", "In our tests the cohesive energies of 22 transition metals missed by 0.4 eV per atom on average, and a compound carries its elements' errors in proportion.", "Our list of phases has no other structure of this formula, so none was compared.", "r²SCAN puts Cu's and Ag's filled d levels too high, so such a compound's gap is typically 1 to 2 eV too narrow, and can close."], "structure": {"cell": {"a": 5.957, "c": 5.416}, "sites": [["Ag", "1a", 0, 0, 0], ["Ba", "1d", "1/3", "2/3", 0.5], ["In", "1e", "2/3", "1/3", 0], ["F", "6l", 0.3793, 0.0431, 0.7828]], "relaxed_in": "r²SCAN", "before_relaxation": {"source": "a calculated one from the Alexandria database", "space_group": "P312", "cell": {"a": 6.057, "c": 5.468}, "sites": [["Ag", "1a", 0, 0, 0], ["Ba", "1d", "1/3", "2/3", 0.5], ["In", "1e", "2/3", "1/3", 0], ["F", "6l", 0.38, 0.0429, 0.7817]]}}, "values": {"formation_energy_eV_per_atom": -2.885, "energy_above_hull_meV_per_atom": 64, "cohesive_energy_eV_per_atom": 4.28, "band_gap_eV": 2.9, "gap_is_direct": false, "least_direct_gap_eV": 2.93, "density_g_per_cm3": 4.73, "volume_Å3_per_atom": 18.49, "magnetic_order": "none", "dimensions_of_bonding": 3, "is_polar": false, "nearest_neighbours_Å": {"In–F": 2.08, "Ag–F": 2.44, "Ba–F": 2.61}, "neighbours": {"Ag": "6 F at 2.44 Å [AgF₆ octahedron, angles 74 to 99°]", "Ba": "6 F at 2.61 Å [BaF₆ octahedron, angles 84 to 99°]", "In": "6 F at 2.08 Å [InF₆ octahedron]", "F": "1 In at 2.08 Å, 1 Ag at 2.44 Å and 1 Ba at 2.61 Å"}, "shortest_distances_of_other_pairs_Å": {"Ag–In": 3.44}, "lowest_mixture_of_other_formulas": [{"formula": "Ba3In2F12", "space_group": "P4/mbm", "share_of_atoms": 0.63, "formation_energy_eV_per_atom": -3.603, "structure_is_from": "the Materials Project"}, {"formula": "Ag2InF5", "space_group": "Pnma", "share_of_atoms": 0.296, "formation_energy_eV_per_atom": -2.009, "structure_is_from": "Alexandria"}, {"formula": "AgF", "space_group": "P6_3/mmc", "share_of_atoms": 0.074, "formation_energy_eV_per_atom": -1.159, "structure_is_from": "our own calculations"}], "energy_above_that_mixture_meV_per_atom": 64}, "notes_on_the_results": {"notes": ["Through its 6 F, Ag shares edges with 3 In, and corners with 6 Ba. Through its 6 F, Ba shares corners with 6 Ag and 6 In. Through its 6 F, In shares edges with 3 Ag, and corners with 6 Ba.", "The formation energy is relative to fcc Ag, bcc Ba, tetragonal In and F₂ molecules.", "The AgF in the mixture lies 20 meV per atom below a measured form, which is in space group Fm-3m (COD 9008598).", "No moments survive from a start with parallel spins.", "The band gap is indirect, from a point near k = (0.66, −0.32, 0.16) to Γ. The least direct gap lies at Γ. Here k is in the reciprocal axes of the conventional cell."]}, "run_times": {"relaxation_and_ground_state": ["The learned potential PET-MAD, first guess at the structure, which DFT may not use (9 atoms): 16 s on 4 vCPUs (AMD EPYC).", "r²SCAN single point, 2 runs (9 atoms): 13 s (4×4×4 k-mesh, spin-polarised) and 17 s (7×7×7 k-mesh) on 4 vCPUs (AMD EPYC).", "r²SCAN relaxation (9 atoms, 4×4×4 k-mesh, 5 steps): 14 s on 4 vCPUs (AMD EPYC).", "r²SCAN single point with band energies, 2 runs (9 atoms, 80 k-points): 12 s (bands at 21 k-points) and 18 s (bands at 67 k-points) on 4 vCPUs (AMD EPYC).", "Together these used 6.0 vCPU-minutes."]}}